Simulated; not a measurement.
{"step": "CH2OH* → HCHO* + H*", "face": "Mo(110)", "about": "Part of a network of reactions for the thermal atomic layer deposition of Mo on itself. The slab was cut from the crystal at rev-vdW-DF2's lattice (a = 3.149 Å), and is 6.7 Å thick, with its lowest 50% of atoms held. In rev-vdW-DF2's tests of this slab with Cl, CO and an adatom, a finer k-mesh than the energies' moved an energy of adsorption by up to 0.03 eV (1.5%), a wider cell (where the site was the same) by 0.02 eV (0.8%), and more held layers by 0.02 eV (0.9%), where the percentages are of those energies' mean size. ", "method": "Plane-wave PAW DFT in our DFT code. rev-vdW-DF2 made the structures and vibrations, from starts that learned potentials proposed, and r²SCAN+rVV10, optB88-vdW and RPBE are single points on those structures. optB88-vdW is close kin to rev-vdW-DF2, so their agreement shows little, and RPBE has no dispersion, so it binds large fragments too weakly. A star marks what is adsorbed. Each fragment is alone in its cell on a clean face, where a film that grows is crowded and rough. Energies are electronic, with no zero-point energy unless they say so. The slab is Mo64, with its lowest 32 atoms held, in a cell of 1.12 nm² by 22.5 Å, with a dipole correction. Its k-mesh is 2×2 shifted for structures and 3×3 for energies, which are extrapolated from a Gaussian smearing of 0.2 eV. Each energy had a search for lower electronic states. rev-vdW-DF2's also tested for a magnet, and the other methods have spin only where it found one. Wavenumbers are with the slab held still, so by the reduced mass the stretch of a bond to one of its atoms is too low, by up to about half where that atom is much the lighter. Reactants and products are each at their lowest found, and apart, from runs that aren't among those timed here. Atoms count as bonded within 1.22 times the sum of their covalent radii plus 0.1 Å, and hollows of different stacking aren't told apart.", "search": "The learned potential PET-MAD began 18 scans and 40 guesses with the bonds half made, and refined the lowest, which it also tried at 24 other places. Another learned potential climbed from 32 copies of the lowest tops. DFT tried 3 of the lowest paths, and a lower one may exist. Moves between sites and conformers are taken to be faster than the step. One calculator jumped between all these structures, which is the likely cause of any warning on its trajectory's energy.", "known_errors": ["Against 15 barriers of small molecules on Ru, Rh, Ir and NiAl, derived from measurements (three are those of functionals that match molecular beams, one of them RPBE), the mean absolute error was 0.41 eV (46% of the mean size) in rev-vdW-DF2, 0.50 (55%) in r²SCAN+rVV10, 0.35 (39%) in optB88-vdW and 0.16 (18%) in RPBE. On average rev-vdW-DF2 put the 7 from the gas 0.56 eV (77%) too low, the 5 splittings on the surface 0.29 eV (31%) too low and the 3 recombinations 0.28 eV (22%) too high. In rev-vdW-DF2, 29 differences between them of over 0.2 eV (0.87 on average) were 58% off, and 86% had the right sign. So rev-vdW-DF2 missed our pass mark (0.2 eV and 25%, with differences under 50% off and 85% right in sign). RPBE met it. Trends between faces are barely tested. No measured case had a halogen, a precursor or a large ligand, or was on Mo or a silicide.", "A random 162 steps were searched again on PET-MAD alone, about three times as hard and from another seed. In rev-vdW-DF2 its top was over 0.1 eV lower (about 14% of a typical barrier) in 24, and that much higher in 11. Only 10 of the lower ones were converged saddles that lead to the products, and those were at most 0.5 eV lower.", "As a test of the program alone, VASP made r²SCAN+rVV10 single points on the same structures for 1099 steps of smaller fragments without spin. Its barriers differed from our DFT code's by a mean 0.004 eV (0.6% of their mean size), and by at most 0.03."], "outcome": "The top is a saddle that was converged on DFT's forces, with a negative curvature along its mode. DFT relaxations from its two sides gave the structures before and after it. Those could stop at 0.05 eV/Å, so either may be a shelf and no true minimum.", "top_above_the_reactants_eV": {"rev-vdW-DF2": 0.64, "r²SCAN+rVV10": 0.7, "optB88-vdW": 0.7, "RPBE": 0.65, "range": "0.06 eV, 9% of their mean size (0.06 eV without RPBE)"}, "reaction_energy_eV": {"rev-vdW-DF2": -1.24, "r²SCAN+rVV10": -1.35, "optB88-vdW": -1.23, "RPBE": -1.11, "range": "0.24 eV, 19% of their mean size (0.12 eV without RPBE)", "signs": "agree"}, "rates": {"about": "By transition-state theory, at kT/h over the highest in free energy of the top and the two sides, with no tunnelling, diffusion or count of equivalent paths. Where two fragments meet, a constant is per site, and is to be multiplied by both coverages. The adsorbate's atoms vibrate harmonically on a rigid slab, with imaginary modes and those under 50 cm⁻¹ raised to that, which understates the entropy of what is loosely bound.", "°C": [200, 300, 400], "forward": {"rev-vdW-DF2_zero_point_change_to_the_top_eV": -0.18, "rev-vdW-DF2_prefactor_over_the_top_at_300_°C_per_s": "5.8e+12", "log10_rate_constant_per_s": {"rev-vdW-DF2": [7.8, 8.7, 9.4], "r²SCAN+rVV10": [7.2, 8.2, 8.9], "optB88-vdW": [7.1, 8.2, 8.9], "RPBE": [7.7, 8.6, 9.3], "range": [0.7, 0.5, 0.5], "range_without_RPBE": [0.7, 0.5, 0.5]}}, "backward": {"rev-vdW-DF2_zero_point_change_to_the_top_eV": -0.05, "rev-vdW-DF2_prefactor_over_the_top_at_300_°C_per_s": "2.0e+13", "log10_rate_constant_per_s": {"rev-vdW-DF2": [-6.2, -2.8, -0.3], "r²SCAN+rVV10": [-8.0, -4.2, -1.6], "optB88-vdW": [-6.8, -3.2, -0.7], "RPBE": [-5.0, -1.7, 0.5], "range": [3.0, 2.5, 2.1], "range_without_RPBE": [1.8, 1.4, 1.3]}}}, "in_rev-vdW-DF2": {"apart": {"CH2OH*": "C to 2 Mo; O to 1 Mo", "HCHO*": "C to 3 Mo; H to 1 Mo; O to 2 Mo", "H*": "H to 3 Mo"}, "along_the_path": {"before": {"eV_against_the_top_on_the_structures_mesh": -0.43, "parting_O4–H5_Å": 0.98, "bonded": "C to 3 Mo; O to 1 Mo"}, "top": {"eV_against_the_top_on_the_structures_mesh": 0.0, "parting_O4–H5_Å": 1.3, "bonded": "C to 2 Mo; H to 1 Mo (×2); O to 1 Mo"}, "after": {"eV_against_the_top_on_the_structures_mesh": -1.13, "parting_O4–H5_Å": 2.48, "bonded": "C to 3 Mo; H to 1 Mo; O to 1 Mo; H to 2 Mo"}}, "at_the_top": {"bonds_to_the_slab_Å": {"C1–Mo(s)": [2.25, 2.45], "H2–Mo(s)": [2.17], "O4–Mo(s)": [2.18], "H5–Mo(s)": [2.05]}, "own_bonds_Å": {"C1–H2": 1.14, "C1–H3": 1.11, "C1–O4": 1.4}, "bader_charge_e": -0.76, "bader_charges_e": {"C1": 0.09, "H2": -0.01, "H3": 0.04, "O4": -0.96, "H5": 0.09}, "work_function_eV": {"clean": 4.84, "with_it": 4.76}, "d_band_centre_of_the_bonded_atoms_when_clean_eV": -0.21, "largest_move_of_a_slab_atom_Å": 0.07, "wavenumbers_cm-1": "1376i 118 167 278 335 424 564 820 959 1088 1139 1157 1313 2556 2854", "structure_Å": "C1 0.00 0.00 1.84; H2 1.03 0.40 2.12; H3 -0.12 -0.97 2.36; O4 -1.03 0.87 2.21; H5 -0.85 1.96 1.52; Mo(s) -1.23 0.58 0.05; Mo(s) 1.54 0.55 0.02"}}, "run_times": ["a search for a fragment's poses with the learned potential PET-MAD (69 atoms): 102 s on 16 vCPUs (AMD EPYC).", "a search for a step's saddles with the learned potential PET-MAD (69 atoms): 524 s on 16 vCPUs (AMD EPYC).", "rev-vdW-DF2 search for a saddle and its ends in our DFT code, with the learned potential PET-MAD choosing the steps (69 atoms): 524 s on 16 vCPUs (AMD EPYC).", "rev-vdW-DF2 relaxation of a slab in our DFT code (64 atoms): 29 s on 16 vCPUs (AMD EPYC).", "rev-vdW-DF2 single point on a slab in our DFT code, with a search for lower electronic states, 3 runs (64 to 69 atoms): 19 to 253 s each on 16 vCPUs (AMD EPYC).", "r²SCAN+rVV10 single point on a slab in our DFT code, with a search for lower electronic states, 2 runs (64 to 69 atoms): 119 to 123 s each on 16 vCPUs (AMD EPYC).", "optB88-vdW single point on a slab in our DFT code, with a search for lower electronic states, 2 runs (64 to 69 atoms): 37 to 49 s each on 16 vCPUs (AMD EPYC).", "RPBE single point on a slab in our DFT code, with a search for lower electronic states, 2 runs (64 to 69 atoms): 32 to 34 s each on 16 vCPUs (AMD EPYC).", "searches for saddles and their ends with a learned potential, and not DFT (69 atoms): 13 s on one shared H100.", "rev-vdW-DF2 force constants of an adsorbate by finite differences in our DFT code (69 atoms): 590 s on 16 vCPUs (Intel Xeon)."]}